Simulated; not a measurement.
{"formula": "Sr2YSbO6", "space_group": "R-3", "property": "lattice thermal conductivity", "of": {"temperature_K": 300}, "method": {"name": "the phonons' Boltzmann equation with three-phonon, four-phonon and isotope scattering, and wave-like tunnelling between branches, on forces from r²SCAN", "program": "The DFT code, phono3py 4.13 and FourPhonon 1.3, with our own scripts for the force constants", "known_error": "In our tests near 300 K, some in PBEsol, crystals that were too anharmonic for this method or had imaginary modes came out at 0.3 to 4 times the measured value."}, "notes": ["The crystal is taken as perfectly ordered, and any mixing of its elements on one kind of site, as in a solid solution, would usually lower the conductivity, and greatly if their masses differ widely.", "Wavevectors q are in the reciprocal axes of the conventional cell.", "The values leave out spin–orbit coupling.", "The remaining notes are on the crystal's structure and ground state.", "The gap in r²SCAN is typically 20 to 30% too narrow, by our tests."], "caution": "Some of these results are doubtful; see the notes after them.", "structure": {"cell": {"a": 5.874, "c": 14.157}, "sites": [["Sr", "6c", 0, 0, 0.254], ["Y", "3a", 0, 0, 0], ["Sb", "3b", 0, 0, 0.5], ["O", "18f", 0.0233, 0.4427, 0.2471]], "relaxed_in": "r²SCAN", "starting_structure": "a calculated one from the Alexandria database"}, "values": {"conductivity_W_per_m_K": null}, "ground_state": {"method": "r²SCAN", "program": "dft", "energy_above_hull_meV_per_atom": 7, "magnetic_order": "none"}, "notes_on_the_results": {"notes": ["The conductivity isn't settled, since at 300 K the calculated widths of its phonons are on average 8.5% of their frequencies, and we trust this perturbation theory only up to 8%. Without four-phonon scattering, whose calculated rates are unsure once they are so high, the mean width would be 5.0%. The fitted force constants give no imaginary phonon.", "The solution itself came to 1.21 W/(m K), as a mean over directions. That and the figures below may be far off, and count as no values. In our tests, crystals that were too anharmonic mostly came out at 0.4 to 0.9 times their measured conductivities, but CuI at 4 times. The force constants were fitted to the forces in 142 randomly displaced supercells, with Born charges found by perturbation theory with r²SCAN.", "By direction, the solution came to 1.26 W/(m K) in the plane of a and b, and 1.10 along c.", "The heat capacity is 2.38 MJ/(m³ K). In displacements as large as classical thermal motion's, the cubic forces are 14% of the harmonic ones. The strongest bonds set that figure, which says little of a loosely held atom. Over all the modes, most of which carry little heat, the phonons' widths are on average 8.5% of their frequencies, and would be 5.0% without four-phonon scattering. Four-phonon collisions make 29% of the scattering of those that carry the heat.", "Half of the heat is carried by phonons below 174 cm⁻¹, and nine tenths below 436, in a spectrum that reaches 756 and whose widest gap runs from 460 to 553. Half is carried by free paths of over 0.99 nm, in modes that hold 14% of the heat capacity. Half is carried by phonons that are faster than 1.8 km/s, and half by those that live longer than 0.56 ps. These medians follow whichever modes still carry the heat, so more scattering can raise them.", "By frequency, in steps of 100 cm⁻¹ from zero, the shares of the heat are 25, 31, 20, 10, 8 and 4%, with 2% above 600. By branch, counted from the lowest at each wavevector, the first 6 carry 5, 7, 5, 5, 5 and 5%, and the other 24 together 68%.", "These are the 8 modes with the largest shares of the heat on this mesh of 1,215 wavevectors, each with its number of equivalent wavevectors, its frequency, speed and lifetime, and their joint share: branch 2 at q = (1/9, 0, 0), ×6, 26 cm⁻¹, 3.7 km/s, 1.1 ps, 0.6%; branch 3 at q = (0, 0, 1/5), ×2, 29 cm⁻¹, 6.2 km/s, 1.9 ps, 0.6%; branch 5 at q = (0, 1/9, 1/5), ×6, 63 cm⁻¹, 5.1 km/s, 0.52 ps, 0.5%; branch 3 at q = (0, 0, 2/5), ×2, 58 cm⁻¹, 5.9 km/s, 1.5 ps, 0.4%; branch 12 at q = (0, 1/3, 3/5), ×6, 199 cm⁻¹, 3.4 km/s, 1.4 ps, 0.3%; branch 2 at q = (1/9, 0, 3/5), ×6, 51 cm⁻¹, 3.4 km/s, 1.2 ps, 0.3%; branch 24 at q = (0, 1/9, 1/5), ×6, 446 cm⁻¹, 4.5 km/s, 0.88 ps, 0.3%; branch 7 at q = (2/9, 0, 1/5), ×6, 103 cm⁻¹, 4.2 km/s, 0.66 ps, 0.3%. The modes nearest Γ also stand for the longer waves that the mesh misses, so their shares, and those of the lowest frequencies, depend on the mesh. The four-phonon rates are sampled at random, so the lifetime and share of a mode that is scattered mostly that way can be far off.", "It would be 39% higher without four-phonon scattering, the same with one isotope of each element, and 2% lower by relaxation times, which treat every collision as resisting the flow. Tunnelling between modes gives 40% of it, or 0.48 W/(m K), which is left out of the shares of the heat above. In grains of 100 nm, whose walls scatter every phonon, it is 1.20 W/(m K), or 99% as much. That includes 0.48 W/(m K) of tunnelling, which was calculated again with the walls' scattering added to the modes' widths. Of the heat in those grains, tunnelling aside, half is carried below 174 cm⁻¹ and nine tenths below 436, and the lowest three branches carry 17%. With tunnelling, the conductivity within such a grain is 1.25 W/(m K) along a, 1.25 along b and 1.09 along c. Tunnelling isn't calculated again for the mean values without four-phonon scattering and with one isotope of each element, but is held at 0.48 W/(m K).", "By the fitted force constants, the lowest optical mode at Γ is 37 cm⁻¹, with 80% of its kinetic energy on O and 20% on Sr; and the lowest mode of the waves that double the cell, at q = (0, 1/2, 1), is 60 cm⁻¹, with 69% of its kinetic energy on Sr and 31% on O. Under 40 cm⁻¹ the fit can be off by tens of cm⁻¹, and can hide a weak instability. A mode can be low because its atoms are heavy, so these shares needn't show which atom is held most loosely.", "At 300 K its phonons are strongly damped. Heat then also shifts their frequencies, which is left out, and can change the value by a third or more.", "A separate calculation of its harmonic spectrum, by frozen waves, found no imaginary mode at its own wavevectors.", "The remaining notes are on the crystal's structure and ground state.", "The crystal lies 7 meV per atom above another structure of this formula, one from the Materials Project in space group P2_1/c."]}, "run_times": {"this_property": ["Drawing of randomly displaced supercells: 1 s on 4 vCPUs (AMD EPYC).", "r²SCAN single point, 98 runs: from 14 s (30 atoms, 12 k-points) to 48 s (40 atoms, 12 k-points) on 4 vCPUs (Intel Xeon), summing to 47 min.", "r²SCAN single point, 48 runs (50 atoms): from 4 s to 17 s (both of those: 2×2×2 k-mesh) on 16 vCPUs, summing to 6.3 min.", "r²SCAN DFPT permittivity and Born charges with their ground state (10 atoms, 4×4×4 k-mesh, further k-points of its own for the field's response): 6 s on 16 vCPUs (AMD EPYC).", "phono3py and FourPhonon, phonon Boltzmann transport with three-phonon scattering and randomly sampled four-phonon processes, after a fit of force constants to given forces (10 atoms, 1,215 three-phonon q-points): 4.7 min on 16 vCPUs (AMD EPYC).", "Together these used 6.1 vCPU-hours."]}}